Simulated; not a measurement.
{"formula": "Tl3La2BiS6", "space_group": "C2/m", "property": "refractive index and optical absorption", "method": {"name": "r²SCAN+rVV10 by independent particles, moved to HSE06's gap, without excitons, local fields, phonons or spin–orbit coupling", "program": "dft", "known_error": "In our tests on 54 crystals with direct gaps over 1.2 eV, it missed the refractive index measured below the gap by 3% on average, while Abbe numbers were about a quarter too high, and absorption near the edge was often only half the measured."}, "notes": ["If p, d or f levels of Tl and Bi form a band edge, spin–orbit coupling mixes them, which can brighten a weak or forbidden transition, though not one that parity forbids, and can shrink the spread between polarisations. r²SCAN+rVV10 misplaces the f levels of La, so the transitions from or to them are unreliable.", "The onsets share the error of HSE06's gap. In our tests on 56 compounds of Tl, Pb or Bi, HSE06 without spin–orbit coupling missed the measured gap by 0.5 eV on average, and was usually too wide.", "Coordinates of k are in the reciprocal axes of the conventional cell.", "The remaining notes are on the crystal's structure and ground state.", "Without spin–orbit coupling, the gap in r²SCAN+rVV10 of a compound of Pb, Bi or Po can be far wider than the real one, as it is in PbTe and Bi₂Te₃.", "With spin–orbit coupling a gap in r²SCAN+rVV10 is usually too narrow, so it needn't be nearer the real one than the gap without."], "caution": "Some of these results are doubtful; see the notes after them.", "values": {"refractive_index_at_long_wavelengths": 2.82, "electronic_permittivity": 7.93, "refractive_index_at_589_nm": 3.15, "refractive_index_at_589_nm_by_polarisation": {"at 47° from c": 3.14, "along b": 3.14, "at 29° from a": 3.18}, "birefringence_at_long_wavelengths": 0.013, "birefringence_at_589_nm": 0.049, "abbe_number": null, "onset_of_direct_absorption_at_1_per_μm_eV": 2.6, "onset_above_band_gap_eV": 0.75, "onset_of_direct_absorption_at_10_per_μm_eV": 2.82, "direct_absorption_at_589_nm_per_μm": 0, "efficiency_of_an_ideal_solar_cell_0.5_μm_thick_by_direct_absorption_percent": 7.3}, "structure": {"cell": {"a": 7.276, "b": 12.6, "c": 7.751, "beta": 108.23}, "sites": [["Tl", "2a", 0, 0, 0], ["Tl", "4g", 0, 0.3322, 0], ["La", "4h", 0, 0.1666, 0.5], ["Bi", "2d", 0, 0.5, 0.5], ["S", "4i", 0.2421, 0, 0.7118], ["S", "8j", 0.2338, 0.3358, 0.7087]], "relaxed_in": "r²SCAN+rVV10", "starting_structure": "a calculated one from the Alexandria database"}, "ground_state": {"method": "r²SCAN+rVV10", "program": "dft", "energy_above_hull_meV_per_atom": 12, "magnetic_order": "none"}, "notes_on_the_results": {"notes": ["Every transition is moved up by 0.37 eV, which makes the least direct gap 2.45 eV, as in HSE06. The band gap in HSE06 is 1.85 eV, and without phonons nothing is absorbed between the two.", "The transition across r²SCAN+rVV10's least direct gap, at the zone-boundary point k = (0, 1, 0), is weak: its Kane energy 2|p|²/m is 0.67 eV, as a mean over polarisations. The first transition at that point whose mean Kane energy is 1 eV or more lies 0.15 eV higher.", "Some polarisation reaches 1 per μm at 2.58 eV, and at 2.72 eV all of them do, a spread of 0.14 eV. The first polarisation lies at 15° from a and the last along b, 90° apart.", "Up to 9 eV, the mean ε₂, smoothed by 0.1 eV, has a peak of 13 at 4.5 eV.", "The mean index rises by 0.4228 from 656 to 486 nm, for an Abbe number of 5.1, which doesn't count, since the crystal absorbs at or near those wavelengths.", "Sunlight (AM1.5G) offers 18.3 mA/cm² above the band gap of 1.85 eV, of which a film 500 nm thick on a mirror, with no reflection at its front, absorbs 5.2 by direct transitions. With only the radiative loss of a perfect absorber with that gap, a film's efficiency would be 7.3%. With so indirect a gap a real film also absorbs with a phonon's help, as silicon does, and could be far more efficient.", "Spin–orbit coupling, which is left out, narrows the least direct gap by 0.43 eV, and may move the onsets by as much. The absorption at 589 nm could then be much stronger. A solar cell's efficiency could be far from this one."]}, "run_times": {"this_property": ["HSE06 single point with band energies (12 atoms, 30 k-points, bands at 4 k-points): 24 s on 16 vCPUs (Intel Xeon).", "r²SCAN+rVV10 single point with independent-particle optics (12 atoms, 60 k-points, 30-point k-mesh for the optics, 141 bands, k·p interpolation between the k-points): 72 s on 4 vCPUs (AMD EPYC).", "r²SCAN+rVV10 single point with independent-particle optics (12 atoms, 60 k-points, 1 k-point for the optics, 47 empty bands): 23 s on 4 vCPUs (AMD EPYC).", "Together these used 13 vCPU-minutes."]}}